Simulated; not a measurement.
{"material": "amorphous Al₀.₅Hf₀.₅O₁.₀₇N₀.₄₆ on 4H-SiC", "family": "amorphous insulators on GaN and silicon carbide", "design": {"channel": "4H-SiC", "host": "Hf", "guest": "Al", "share": 0.5, "nitrogen": 0.3}, "what": "one periodic stack of amorphous Al₀.₅Hf₀.₅O₁.₀₇N₀.₄₆ and 4H-SiC(0001), with two interfaces", "formula": "Al21Hf21C120H24N23O51Si120", "method": "Quenched from the melt with the learned potential PET-MAD, and partly relaxed in r²SCAN with the channel's inner planes held. The barriers use this stack's line-up, HSE06 edges for the channel, and dielectric-dependent PBE0 edges for the vibrating glass. The channel is two mirrored halves, whose backs are capped with hydrogen and face each other across a gap.", "check_against_measurements": {"summary": "Barriers for holes were compared with 18 photoemission values from three groups, mostly of simple oxides on GaN. A change of insulator within one group's values was 0.63 eV off, against 1.03 eV for predicting no change, but among the metal oxides alone it was hardly better than predicting no change. Barriers for electrons failed the same check (1.6 eV off, no better than no change), and oxynitrides, the interface's own dipole and the other properties are unchecked.", "properties": {"barrier for holes": {"bar": "missed, with an error in a change of 0.63 eV, where 0.5 was allowed and predicting no change gives 1.03", "least_change_taken_as_resolved": "0.65 eV"}}, "failed": {"barrier for electrons": "an error in a change of 1.63 eV, against a bar of 0.50 and 1.60 for predicting no change"}}, "known_limit": "Against 12 measured cases on GaN and SiC, ten of this method's conduction edges were within about 0.8 eV, as often high as low. MgO's was about 3 eV too low, and that of an oxide of Al and Ti 1.5 eV too high. So a change in the barrier for electrons between insulators was no better than predicting none.", "caveats": ["By our own rule, a cell is partly crystallised if its cations' strongest Bragg peak is over half a perfect crystal's. Glassy ones have 0.15 to 0.4 of it, and some lie between.", "The hybrid's gaps of these glasses can miss those of real films by about 2 eV either way. Silica's is 9.9 eV against a measured 8.9 (Afanas'ev and Stesmans, 2000), and MgO's barriers on GaN are 2.3 eV for holes and 0.1 for electrons, against a measured 1.2 and 2.8 (Supardan and colleagues, 2019)."], "against_photoemission": "This very pair wasn't compared. In the check's Al₂Hf₂O₇ on 4H-SiC, the insulator's conduction edge over the channel's valence edge is 0.24 eV below one group's measured value, and the barrier for holes is 1.01 eV above one group's measured value. Nitrogen moves the valence edge, and this design may miss by another amount.", "quench_ps": 14.1, "partly_crystallised": false, "strongest_bragg_peak_of_the_cations": 0.404, "barriers_ev": {"electrons": 0.501, "holes": 1.138}, "r2scan_gap_at_one_k_point_ev": 2.828, "largest_force_left_ev_angstrom": 0.04, "structure_from_learned_potential": {"lattice_angstrom": [[9.228, 5.328, 0.0], [-9.228, 5.328, 0.0], [0.0, 0.0, 43.424]], "sites_fractional": [["Si", 0.003, 0.5061, 0.6316], ["Si", 0.1688, 0.8395, 0.632], ["Si", 0.9994, 0.0074, 0.6315], ["Si", 0.1698, 0.3415, 0.6313], ["Si", 0.3355, 0.6747, 0.6319], ["Si", 0.333, 0.175, 0.6314], ["Si", 0.5042, 0.5077, 0.6305], ["Si", 0.6674, 0.8386, 0.6328], ["Si", 0.4982, 0.0037, 0.6321], ["Si", 0.6675, 0.336, 0.6294], ["Si", 0.835, 0.6702, 0.6303], ["Si", 0.8331, 0.1703, 0.6304], ["C", 0.1694, 0.6735, 0.6173], ["C", 0.3332, 0.0059, 0.6175], ["C", 0.1674, 0.1734, 0.6167], ["C", 0.3374, 0.5086, 0.6172], ["C", 0.5002, 0.8384, 0.6177], ["C", 0.5006, 0.3391, 0.6163], ["C", 0.6691, 0.6724, 0.6169], ["C", 0.8322, 0.0025, 0.6161], ["C", 0.664, 0.1677, 0.6163], ["C", 0.8358, 0.5039, 0.6161], ["C", 0.0023, 0.8383, 0.6177], ["C", 0.0025, 0.3391, 0.6168], ["Si", 0.1672, 0.6679, 0.5734], ["Si", 0.3332, 0.0009, 0.5734], ["Si", 0.1665, 0.1679, 0.5733], ["Si", 0.3341, 0.5017, 0.5732], ["Si", 0.5001, 0.8344, 0.5736], ["Si", 0.4998, 0.3342, 0.5729], ["Si", 0.6671, 0.6678, 0.5732], ["Si", 0.833, 0.0001, 0.5733], ["Si", 0.6656, 0.1661, 0.573], ["Si", 0.834, 0.5005, 0.5729], ["Si", 0.0005, 0.8341, 0.5735], ["Si", 0.0005, 0.3341, 0.5733], ["C", 0.1667, 0.5, 0.5587], ["C", 0.3333, 0.8333, 0.5587], ["C", 0.1667, 1.0, 0.5587], ["C", 0.3333, 0.3333, 0.5587], ["C", 0.5, 0.6667, 0.5587], ["C", 0.5, 0.1667, 0.5587], ["C", 0.6667, 0.5, 0.5587], ["C", 0.8333, 0.8333, 0.5587], ["C", 0.6667, 1.0, 0.5587], ["C", 0.8333, 0.3333, 0.5587], ["C", 0.0, 0.6667, 0.5587], ["C", 0.0, 0.1667, 0.5587], ["Si", 0.1667, 0.5, 0.5151], ["Si", 0.3333, 0.8333, 0.5151], ["Si", 0.1667, 1.0, 0.5151], ["Si", 0.3333, 0.3333, 0.5151], ["Si", 0.5, 0.6667, 0.5151], ["Si", 0.5, 0.1667, 0.5151], ["Si", 0.6667, 0.5, 0.5151], ["Si", 0.8333, 0.8333, 0.5151], ["Si", 0.6667, 1.0, 0.5151], ["Si", 0.8333, 0.3333, 0.5151], ["Si", 0.0, 0.6667, 0.5151], ["Si", 0.0, 0.1667, 0.5151], ["C", 0.1667, 0.6667, 0.5006], ["C", 0.3333, 0.0, 0.5006], ["C", 0.1667, 0.1667, 0.5006], ["C", 0.3333, 0.5, 0.5006], ["C", 0.5, 0.8333, 0.5006], ["C", 0.5, 0.3333, 0.5006], ["C", 0.6667, 0.6667, 0.5006], ["C", 0.8333, 0.0, 0.5006], ["C", 0.6667, 0.1667, 0.5006], ["C", 0.8333, 0.5, 0.5006], ["C", 0.0, 0.8333, 0.5006], ["C", 0.0, 0.3333, 0.5006], ["Si", 0.1667, 0.6667, 0.4571], ["Si", 0.3333, 0.0, 0.4571], ["Si", 0.1667, 0.1667, 0.4571], ["Si", 0.3333, 0.5, 0.4571], ["Si", 0.5, 0.8333, 0.4571], ["Si", 0.5, 0.3333, 0.4571], ["Si", 0.6667, 0.6667, 0.4571], ["Si", 0.8333, 0.0, 0.4571], ["Si", 0.6667, 0.1667, 0.4571], ["Si", 0.8333, 0.5, 0.4571], ["Si", 0.0, 0.8333, 0.4571], ["Si", 0.0, 0.3333, 0.4571], ["C", 1.0, 0.5, 0.4428], ["C", 0.1667, 0.8333, 0.4428], ["C", 0.0, 0.0, 0.4428], ["C", 0.1667, 0.3333, 0.4428], ["C", 0.3333, 0.6667, 0.4428], ["C", 0.3333, 0.1667, 0.4428], ["C", 0.5, 0.5, 0.4428], ["C", 0.6667, 0.8333, 0.4428], ["C", 0.5, 1.0, 0.4428], ["C", 0.6667, 0.3333, 0.4428], ["C", 0.8333, 0.6667, 0.4428], ["C", 0.8333, 0.1667, 0.4428], ["Si", 1.0, 0.5, 0.3992], ["Si", 0.1667, 0.8333, 0.3992], ["Si", 0.0, 0.0, 0.3992], ["Si", 0.1667, 0.3333, 0.3992], ["Si", 0.3333, 0.6667, 0.3992], ["Si", 0.3333, 0.1667, 0.3992], ["Si", 0.5, 0.5, 0.3992], ["Si", 0.6667, 0.8333, 0.3992], ["Si", 0.5, 1.0, 0.3992], ["Si", 0.6667, 0.3333, 0.3992], ["Si", 0.8333, 0.6667, 0.3992], ["Si", 0.8333, 0.1667, 0.3992], ["C", 0.1667, 0.6667, 0.3846], ["C", 0.3333, 0.0, 0.3846], ["C", 0.1667, 0.1667, 0.3846], ["C", 0.3333, 0.5, 0.3846], ["C", 0.5, 0.8333, 0.3846], ["C", 0.5, 0.3333, 0.3846], ["C", 0.6667, 0.6667, 0.3846], ["C", 0.8333, 0.0, 0.3846], ["C", 0.6667, 0.1667, 0.3846], ["C", 0.8333, 0.5, 0.3846], ["C", 0.0, 0.8333, 0.3846], ["C", 0.0, 0.3333, 0.3846], ["H", 0.1667, 0.6667, 0.36], ["H", 0.3333, 0.0, 0.36], ["H", 0.1667, 0.1667, 0.36], ["H", 0.3333, 0.5, 0.36], ["H", 0.5, 0.8333, 0.36], ["H", 0.5, 0.3333, 0.36], ["H", 0.6667, 0.6667, 0.36], ["H", 0.8333, 0.0, 0.36], ["H", 0.6667, 0.1667, 0.36], ["H", 0.8333, 0.5, 0.36], ["H", 0.0, 0.8333, 0.36], ["H", 0.0, 0.3333, 0.36], ["Si", 0.0018, 0.5004, 0.0017], ["Si", 0.1714, 0.8339, 0.0009], ["Si", 0.0045, 0.0018, 0.9997], ["Si", 0.1662, 0.3301, 0.0008], ["Si", 0.3365, 0.6644, 0.0018], ["Si", 0.3349, 0.1715, 0.9965], ["Si", 0.4978, 0.4988, 0.0012], ["Si", 0.6711, 0.829, 0.9974], ["Si", 0.5027, 0.0017, 0.0002], ["Si", 0.6631, 0.3349, 0.9987], ["Si", 0.8399, 0.6658, 0.0], ["Si", 0.8319, 0.1687, 1.0], ["C", 0.1698, 0.6669, 0.0152], ["C", 0.3357, 0.0025, 0.0132], ["C", 0.1689, 0.1662, 0.0148], ["C", 0.3327, 0.4989, 0.0156], ["C", 0.5043, 0.8337, 0.0135], ["C", 0.4996, 0.3337, 0.0144], ["C", 0.6696, 0.665, 0.014], ["C", 0.8336, 0.0, 0.0127], ["C", 0.6659, 0.1686, 0.0139], ["C", 0.8335, 0.4969, 0.0145], ["C", 0.0048, 0.8344, 0.0145], ["C", 0.9995, 0.3325, 0.0148], ["Si", 0.1671, 0.6667, 0.0586], ["Si", 0.3334, 0.001, 0.0575], ["Si", 0.1675, 0.1665, 0.0578], ["Si", 0.3332, 0.4996, 0.0586], ["Si", 0.5013, 0.8335, 0.0577], ["Si", 0.4997, 0.3332, 0.0577], ["Si", 0.6673, 0.6665, 0.0576], ["Si", 0.8332, 0.9998, 0.0572], ["Si", 0.6663, 0.1672, 0.0578], ["Si", 0.8326, 0.499, 0.058], ["Si", 0.0012, 0.834, 0.058], ["Si", 0.9997, 0.3329, 0.0582], ["C", 0.1667, 0.5, 0.0724], ["C", 0.3333, 0.8333, 0.0724], ["C", 0.1667, 1.0, 0.0724], ["C", 0.3333, 0.3333, 0.0724], ["C", 0.5, 0.6667, 0.0724], ["C", 0.5, 0.1667, 0.0724], ["C", 0.6667, 0.5, 0.0724], ["C", 0.8333, 0.8333, 0.0724], ["C", 0.6667, 1.0, 0.0724], ["C", 0.8333, 0.3333, 0.0724], ["C", 0.0, 0.6667, 0.0724], ["C", 0.0, 0.1667, 0.0724], ["Si", 0.1667, 0.5, 0.116], ["Si", 0.3333, 0.8333, 0.116], ["Si", 0.1667, 1.0, 0.116], ["Si", 0.3333, 0.3333, 0.116], ["Si", 0.5, 0.6667, 0.116], ["Si", 0.5, 0.1667, 0.116], ["Si", 0.6667, 0.5, 0.116], ["Si", 0.8333, 0.8333, 0.116], ["Si", 0.6667, 1.0, 0.116], ["Si", 0.8333, 0.3333, 0.116], ["Si", 0.0, 0.6667, 0.116], ["Si", 0.0, 0.1667, 0.116], ["C", 0.1667, 0.6667, 0.1305], ["C", 0.3333, 0.0, 0.1305], ["C", 0.1667, 0.1667, 0.1305], ["C", 0.3333, 0.5, 0.1305], ["C", 0.5, 0.8333, 0.1305], ["C", 0.5, 0.3333, 0.1305], ["C", 0.6667, 0.6667, 0.1305], ["C", 0.8333, 0.0, 0.1305], ["C", 0.6667, 0.1667, 0.1305], ["C", 0.8333, 0.5, 0.1305], ["C", 0.0, 0.8333, 0.1305], ["C", 0.0, 0.3333, 0.1305], ["Si", 0.1667, 0.6667, 0.174], ["Si", 0.3333, 0.0, 0.174], ["Si", 0.1667, 0.1667, 0.174], ["Si", 0.3333, 0.5, 0.174], ["Si", 0.5, 0.8333, 0.174], ["Si", 0.5, 0.3333, 0.174], ["Si", 0.6667, 0.6667, 0.174], ["Si", 0.8333, 0.0, 0.174], ["Si", 0.6667, 0.1667, 0.174], ["Si", 0.8333, 0.5, 0.174], ["Si", 0.0, 0.8333, 0.174], ["Si", 0.0, 0.3333, 0.174], ["C", 1.0, 0.5, 0.1883], ["C", 0.1667, 0.8333, 0.1883], ["C", 0.0, 0.0, 0.1883], ["C", 0.1667, 0.3333, 0.1883], ["C", 0.3333, 0.6667, 0.1883], ["C", 0.3333, 0.1667, 0.1883], ["C", 0.5, 0.5, 0.1883], ["C", 0.6667, 0.8333, 0.1883], ["C", 0.5, 1.0, 0.1883], ["C", 0.6667, 0.3333, 0.1883], ["C", 0.8333, 0.6667, 0.1883], ["C", 0.8333, 0.1667, 0.1883], ["Si", 1.0, 0.5, 0.2319], ["Si", 0.1667, 0.8333, 0.2319], ["Si", 0.0, 0.0, 0.2319], ["Si", 0.1667, 0.3333, 0.2319], ["Si", 0.3333, 0.6667, 0.2319], ["Si", 0.3333, 0.1667, 0.2319], ["Si", 0.5, 0.5, 0.2319], ["Si", 0.6667, 0.8333, 0.2319], ["Si", 0.5, 1.0, 0.2319], ["Si", 0.6667, 0.3333, 0.2319], ["Si", 0.8333, 0.6667, 0.2319], ["Si", 0.8333, 0.1667, 0.2319], ["C", 0.1667, 0.6667, 0.2465], ["C", 0.3333, 0.0, 0.2465], ["C", 0.1667, 0.1667, 0.2465], ["C", 0.3333, 0.5, 0.2465], ["C", 0.5, 0.8333, 0.2465], ["C", 0.5, 0.3333, 0.2465], ["C", 0.6667, 0.6667, 0.2465], ["C", 0.8333, 0.0, 0.2465], ["C", 0.6667, 0.1667, 0.2465], ["C", 0.8333, 0.5, 0.2465], ["C", 0.0, 0.8333, 0.2465], ["C", 0.0, 0.3333, 0.2465], ["H", 0.1667, 0.6667, 0.2711], ["H", 0.3333, 0.0, 0.2711], ["H", 0.1667, 0.1667, 0.2711], ["H", 0.3333, 0.5, 0.2711], ["H", 0.5, 0.8333, 0.2711], ["H", 0.5, 0.3333, 0.2711], ["H", 0.6667, 0.6667, 0.2711], ["H", 0.8333, 0.0, 0.2711], ["H", 0.6667, 0.1667, 0.2711], ["H", 0.8333, 0.5, 0.2711], ["H", 0.0, 0.8333, 0.2711], ["H", 0.0, 0.3333, 0.2711], ["O", 0.8049, 0.2205, 0.8314], ["Hf", 0.1511, 0.0375, 0.6993], ["Hf", 0.8016, 0.9214, 0.8189], ["Hf", 0.9984, 0.761, 0.7979], ["Hf", 0.5307, 0.7024, 0.7054], ["O", 0.4715, 0.9955, 0.6711], ["O", 0.0938, 0.7489, 0.8411], ["O", 0.123, 0.9779, 0.8999], ["O", 0.3562, 0.7852, 0.8016], ["O", 0.0002, 0.8487, 0.7225], ["O", 0.199, 0.3722, 0.6689], ["Al", 0.0228, 0.2092, 0.7335], ["O", 0.4988, 0.9924, 0.9614], ["N", 0.2961, 0.6394, 0.8564], ["Hf", 0.9879, 0.8058, 0.8767], ["Al", 0.3535, 0.8302, 0.9467], ["Al", 0.3085, 0.9952, 0.7635], ["N", 0.504, 0.0866, 0.7774], ["O", 0.0788, 0.3048, 0.7685], ["Hf", 0.591, 0.0761, 0.8204], ["O", 0.8281, 0.8047, 0.9085], ["O", 0.6759, 0.8075, 0.9599], ["O", 0.5146, 0.5123, 0.6699], ["O", 0.9756, 0.1214, 0.8124], ["N", 0.5624, 0.2732, 0.831], ["Al", 0.3357, 0.3524, 0.6941], ["N", 0.8147, 0.5061, 0.7191], ["O", 0.3429, 0.6657, 0.9625], ["N", 0.6658, 0.029, 0.8999], ["O", 0.1774, 0.8101, 0.7703], ["N", 0.8449, 0.3239, 0.906], ["Hf", 0.2821, 0.41, 0.8691], ["N", 0.995, 0.0147, 0.6704], ["Al", 0.6742, 0.4986, 0.6881], ["O", 0.4509, 0.0139, 0.8584], ["N", 0.1997, 0.217, 0.7253], ["O", 0.4783, 0.4957, 0.9631], ["O", 0.5719, 0.7505, 0.8919], ["Hf", 0.6609, 0.1849, 0.9275], ["O", 0.29, 0.2073, 0.8607], ["Al", 0.7289, 0.6909, 0.9407], ["O", 0.0153, 0.0073, 0.9624], ["Hf", 0.6866, 0.5257, 0.7528], ["Al", 0.6219, 0.617, 0.8821], ["Al", 0.4928, 0.3509, 0.9348], ["N", 0.6828, 0.6947, 0.7321], ["N", 0.4845, 0.521, 0.8512], ["O", 0.8251, 0.1901, 0.962], ["Hf", 0.0211, 0.3365, 0.8109], ["N", 0.827, 0.1676, 0.669], ["N", 0.8592, 0.6674, 0.9615], ["Hf", 0.9955, 0.6698, 0.701], ["Hf", 0.0025, 0.3421, 0.9358], ["O", 0.3332, 0.6825, 0.6716], ["O", 0.8438, 0.9845, 0.8646], ["Al", 0.0111, 0.6671, 0.9444], ["N", 0.6652, 0.3358, 0.6688], ["N", 0.8144, 0.5766, 0.7913], ["O", 0.6544, 0.7106, 0.8088], ["O", 0.0678, 0.3434, 0.8569], ["Al", 0.4653, 0.2305, 0.7935], ["Hf", 0.6468, 0.5021, 0.8236], ["Al", 0.3357, 0.8407, 0.6971], ["Hf", 0.1569, 0.1325, 0.9314], ["N", 0.1643, 0.3343, 0.9619], ["N", 0.5059, 0.4124, 0.7812], ["O", 0.0535, 0.676, 0.9041], ["O", 0.1748, 0.8414, 0.6717], ["O", 0.2354, 0.3527, 0.8154], ["N", 0.015, 0.5177, 0.6712], ["Hf", 0.8436, 0.3306, 0.6953], ["Hf", 0.3009, 0.3763, 0.7656], ["O", 0.0265, 0.3605, 0.7159], ["N", 0.3325, 0.1871, 0.6713], ["N", 0.4609, 0.8314, 0.7303], ["N", 0.6647, 0.8405, 0.6721], ["O", 0.3227, 0.9983, 0.7212], ["O", 0.8292, 0.6539, 0.6686], ["Al", 0.4989, 0.8795, 0.878], ["O", 0.3523, 0.8155, 0.9072], ["O", 0.6235, 0.5328, 0.9169], ["O", 0.3529, 0.584, 0.7753], ["O", 0.3373, 0.5035, 0.7163], ["Al", 0.2974, 0.7161, 0.7611], ["N", 0.8447, 0.0322, 0.729], ["Hf", 0.8684, 0.1922, 0.8753], ["O", 0.5176, 0.3725, 0.7156], ["Al", 0.175, 0.5081, 0.6944], ["O", 0.7024, 0.0006, 0.7896], ["O", 0.3393, 0.3697, 0.9128], ["O", 0.9983, 0.9066, 0.8335], ["Al", 0.7426, 0.9063, 0.8993], ["O", 0.6426, 0.3287, 0.9607], ["Al", 0.855, 0.8656, 0.7409], ["Hf", 0.5004, 0.1829, 0.6966], ["O", 0.5826, 0.8825, 0.8393], ["O", 0.0798, 0.5421, 0.803], ["Al", 0.2061, 0.6524, 0.8917], ["O", 0.1831, 0.812, 0.9616], ["N", 0.3389, 0.1863, 0.9575], ["O", 0.0122, 0.1895, 0.9088], ["O", 0.1997, 0.5062, 0.9128], ["Al", 0.8284, 0.0099, 0.6851], ["Hf", 0.1583, 0.1253, 0.8232], ["Al", 0.3196, 0.4877, 0.9427], ["O", 0.5183, 0.2349, 0.9046], ["Al", 0.2031, 0.6842, 0.8265], ["O", 0.0111, 0.5142, 0.9629], ["Al", 0.4501, 0.1835, 0.8661], ["Hf", 0.4559, 0.6693, 0.8198], ["N", 0.2648, 0.1167, 0.7864], ["Hf", 0.6348, 0.0176, 0.7482], ["O", 0.1854, 0.6704, 0.72], ["O", 0.9097, 0.8773, 0.7797], ["O", 0.667, 0.1873, 0.7226], ["O", 0.7761, 0.6393, 0.8596]]}, "structure_after_r2scan": {"lattice_angstrom": [[9.228, 5.328, 0.0], [-9.228, 5.328, 0.0], [0.0, 0.0, 43.424]], "sites_fractional": [["Si", 0.0007, 0.5023, 0.6317], ["Si", 0.1668, 0.8358, 0.6318], ["Si", 0.9972, 0.0036, 0.6313], ["Si", 0.1681, 0.3381, 0.6309], ["Si", 0.3333, 0.671, 0.6316], ["Si", 0.3309, 0.1712, 0.6314], ["Si", 0.5023, 0.504, 0.6303], ["Si", 0.6648, 0.8348, 0.6325], ["Si", 0.496, 0.0002, 0.6319], ["Si", 0.6654, 0.3324, 0.6296], ["Si", 0.8329, 0.6664, 0.6304], ["Si", 0.8311, 0.1666, 0.6304], ["C", 0.1675, 0.67, 0.6172], ["C", 0.3314, 0.0027, 0.6174], ["C", 0.1656, 0.1702, 0.6166], ["C", 0.3358, 0.5055, 0.617], ["C", 0.4984, 0.8354, 0.6175], ["C", 0.4988, 0.336, 0.6164], ["C", 0.6675, 0.6693, 0.6169], ["C", 0.8305, 0.9994, 0.616], ["C", 0.6624, 0.1647, 0.6163], ["C", 0.8336, 0.5007, 0.6162], ["C", 0.0003, 0.8348, 0.6177], ["C", 0.0007, 0.3359, 0.6168], ["Si", 0.1669, 0.6673, 0.5734], ["Si", 0.3329, 0.0004, 0.5735], ["Si", 0.1662, 0.1673, 0.5733], ["Si", 0.334, 0.5013, 0.5732], ["Si", 0.4998, 0.834, 0.5735], ["Si", 0.4995, 0.3337, 0.573], ["Si", 0.6669, 0.6672, 0.5732], ["Si", 0.8326, 0.9996, 0.5732], ["Si", 0.6654, 0.1656, 0.5731], ["Si", 0.8336, 0.4999, 0.573], ["Si", 0.0002, 0.8334, 0.5735], ["Si", 0.0002, 0.3336, 0.5733], ["C", 0.1667, 0.5, 0.5587], ["C", 0.3333, 0.8333, 0.5587], ["C", 0.1667, 1.0, 0.5587], ["C", 0.3333, 0.3333, 0.5587], ["C", 0.5, 0.6667, 0.5587], ["C", 0.5, 0.1667, 0.5587], ["C", 0.6667, 0.5, 0.5587], ["C", 0.8333, 0.8333, 0.5587], ["C", 0.6667, 1.0, 0.5587], ["C", 0.8333, 0.3333, 0.5587], ["C", 0.0, 0.6667, 0.5587], ["C", 0.0, 0.1667, 0.5587], ["Si", 0.1667, 0.5, 0.5151], ["Si", 0.3333, 0.8333, 0.5151], ["Si", 0.1667, 1.0, 0.5151], ["Si", 0.3333, 0.3333, 0.5151], ["Si", 0.5, 0.6667, 0.5151], ["Si", 0.5, 0.1667, 0.5151], ["Si", 0.6667, 0.5, 0.5151], ["Si", 0.8333, 0.8333, 0.5151], ["Si", 0.6667, 1.0, 0.5151], ["Si", 0.8333, 0.3333, 0.5151], ["Si", 0.0, 0.6667, 0.5151], ["Si", 0.0, 0.1667, 0.5151], ["C", 0.1667, 0.6667, 0.5006], ["C", 0.3333, 0.0, 0.5006], ["C", 0.1667, 0.1667, 0.5006], ["C", 0.3333, 0.5, 0.5006], ["C", 0.5, 0.8333, 0.5006], ["C", 0.5, 0.3333, 0.5006], ["C", 0.6667, 0.6667, 0.5006], ["C", 0.8333, 0.0, 0.5006], ["C", 0.6667, 0.1667, 0.5006], ["C", 0.8333, 0.5, 0.5006], ["C", 0.0, 0.8333, 0.5006], ["C", 0.0, 0.3333, 0.5006], ["Si", 0.1667, 0.6667, 0.4571], ["Si", 0.3333, 0.0, 0.4571], ["Si", 0.1667, 0.1667, 0.4571], ["Si", 0.3333, 0.5, 0.4571], ["Si", 0.5, 0.8333, 0.4571], ["Si", 0.5, 0.3333, 0.4571], ["Si", 0.6667, 0.6667, 0.4571], ["Si", 0.8333, 0.0, 0.4571], ["Si", 0.6667, 0.1667, 0.4571], ["Si", 0.8333, 0.5, 0.4571], ["Si", 0.0, 0.8333, 0.4571], ["Si", 0.0, 0.3333, 0.4571], ["C", 1.0, 0.5, 0.4428], ["C", 0.1667, 0.8333, 0.4428], ["C", 0.0, 0.0, 0.4428], ["C", 0.1667, 0.3333, 0.4428], ["C", 0.3333, 0.6667, 0.4428], ["C", 0.3333, 0.1667, 0.4428], ["C", 0.5, 0.5, 0.4428], ["C", 0.6667, 0.8333, 0.4428], ["C", 0.5, 1.0, 0.4428], ["C", 0.6667, 0.3333, 0.4428], ["C", 0.8333, 0.6667, 0.4428], ["C", 0.8333, 0.1667, 0.4428], ["Si", 1.0, 0.5, 0.3992], ["Si", 0.1667, 0.8333, 0.3992], ["Si", 0.0, 0.0, 0.3992], ["Si", 0.1667, 0.3333, 0.3992], ["Si", 0.3333, 0.6667, 0.3992], ["Si", 0.3333, 0.1667, 0.3992], ["Si", 0.5, 0.5, 0.3992], ["Si", 0.6667, 0.8333, 0.3992], ["Si", 0.5, 1.0, 0.3992], ["Si", 0.6667, 0.3333, 0.3992], ["Si", 0.8333, 0.6667, 0.3992], ["Si", 0.8333, 0.1667, 0.3992], ["C", 0.1667, 0.6667, 0.3846], ["C", 0.3333, 0.0, 0.3846], ["C", 0.1667, 0.1667, 0.3846], ["C", 0.3333, 0.5, 0.3846], ["C", 0.5, 0.8333, 0.3846], ["C", 0.5, 0.3333, 0.3846], ["C", 0.6667, 0.6667, 0.3846], ["C", 0.8333, 0.0, 0.3846], ["C", 0.6667, 0.1667, 0.3846], ["C", 0.8333, 0.5, 0.3846], ["C", 0.0, 0.8333, 0.3846], ["C", 0.0, 0.3333, 0.3846], ["H", 0.1667, 0.6667, 0.36], ["H", 0.3333, 0.0, 0.36], ["H", 0.1667, 0.1667, 0.36], ["H", 0.3333, 0.5, 0.36], ["H", 0.5, 0.8333, 0.36], ["H", 0.5, 0.3333, 0.36], ["H", 0.6667, 0.6667, 0.36], ["H", 0.8333, 0.0, 0.36], ["H", 0.6667, 0.1667, 0.36], ["H", 0.8333, 0.5, 0.36], ["H", 0.0, 0.8333, 0.36], ["H", 0.0, 0.3333, 0.36], ["Si", 0.0003, 0.4977, 0.0017], ["Si", 0.1699, 0.8311, 0.0008], ["Si", 0.003, 0.9994, 0.9997], ["Si", 0.1645, 0.3271, 0.0007], ["Si", 0.3349, 0.6617, 0.0016], ["Si", 0.3333, 0.1681, 0.9967], ["Si", 0.4966, 0.4964, 0.0013], ["Si", 0.6695, 0.8261, 0.9974], ["Si", 0.5009, 0.9982, 0.0001], ["Si", 0.6615, 0.3321, 0.9989], ["Si", 0.8386, 0.6634, 0.9999], ["Si", 0.83, 0.1659, 0.0001], ["C", 0.1683, 0.6644, 0.0151], ["C", 0.3346, 0.9997, 0.0132], ["C", 0.1674, 0.1635, 0.0149], ["C", 0.3315, 0.4967, 0.0155], ["C", 0.5031, 0.8311, 0.0134], ["C", 0.4983, 0.3315, 0.0144], ["C", 0.6682, 0.6626, 0.014], ["C", 0.8323, 0.9978, 0.0126], ["C", 0.6641, 0.1656, 0.0139], ["C", 0.8322, 0.4946, 0.0146], ["C", 0.0035, 0.8325, 0.0144], ["C", 0.9981, 0.3303, 0.0148], ["Si", 0.1669, 0.6663, 0.0585], ["Si", 0.3331, 0.0005, 0.0574], ["Si", 0.1673, 0.166, 0.0578], ["Si", 0.3329, 0.4993, 0.0585], ["Si", 0.5011, 0.8331, 0.0576], ["Si", 0.4994, 0.3327, 0.0577], ["Si", 0.6671, 0.666, 0.0576], ["Si", 0.8329, 0.9994, 0.0571], ["Si", 0.6659, 0.1666, 0.0577], ["Si", 0.8323, 0.4984, 0.0579], ["Si", 0.0011, 0.8336, 0.0579], ["Si", 0.9993, 0.3325, 0.0582], ["C", 0.1667, 0.5, 0.0724], ["C", 0.3333, 0.8333, 0.0724], ["C", 0.1667, 1.0, 0.0724], ["C", 0.3333, 0.3333, 0.0724], ["C", 0.5, 0.6667, 0.0724], ["C", 0.5, 0.1667, 0.0724], ["C", 0.6667, 0.5, 0.0724], ["C", 0.8333, 0.8333, 0.0724], ["C", 0.6667, 1.0, 0.0724], ["C", 0.8333, 0.3333, 0.0724], ["C", 0.0, 0.6667, 0.0724], ["C", 0.0, 0.1667, 0.0724], ["Si", 0.1667, 0.5, 0.116], ["Si", 0.3333, 0.8333, 0.116], ["Si", 0.1667, 1.0, 0.116], ["Si", 0.3333, 0.3333, 0.116], ["Si", 0.5, 0.6667, 0.116], ["Si", 0.5, 0.1667, 0.116], ["Si", 0.6667, 0.5, 0.116], ["Si", 0.8333, 0.8333, 0.116], ["Si", 0.6667, 1.0, 0.116], ["Si", 0.8333, 0.3333, 0.116], ["Si", 0.0, 0.6667, 0.116], ["Si", 0.0, 0.1667, 0.116], ["C", 0.1667, 0.6667, 0.1305], ["C", 0.3333, 0.0, 0.1305], ["C", 0.1667, 0.1667, 0.1305], ["C", 0.3333, 0.5, 0.1305], ["C", 0.5, 0.8333, 0.1305], ["C", 0.5, 0.3333, 0.1305], ["C", 0.6667, 0.6667, 0.1305], ["C", 0.8333, 0.0, 0.1305], ["C", 0.6667, 0.1667, 0.1305], ["C", 0.8333, 0.5, 0.1305], ["C", 0.0, 0.8333, 0.1305], ["C", 0.0, 0.3333, 0.1305], ["Si", 0.1667, 0.6667, 0.174], ["Si", 0.3333, 0.0, 0.174], ["Si", 0.1667, 0.1667, 0.174], ["Si", 0.3333, 0.5, 0.174], ["Si", 0.5, 0.8333, 0.174], ["Si", 0.5, 0.3333, 0.174], ["Si", 0.6667, 0.6667, 0.174], ["Si", 0.8333, 0.0, 0.174], ["Si", 0.6667, 0.1667, 0.174], ["Si", 0.8333, 0.5, 0.174], ["Si", 0.0, 0.8333, 0.174], ["Si", 0.0, 0.3333, 0.174], ["C", 1.0, 0.5, 0.1883], ["C", 0.1667, 0.8333, 0.1883], ["C", 0.0, 0.0, 0.1883], ["C", 0.1667, 0.3333, 0.1883], ["C", 0.3333, 0.6667, 0.1883], ["C", 0.3333, 0.1667, 0.1883], ["C", 0.5, 0.5, 0.1883], ["C", 0.6667, 0.8333, 0.1883], ["C", 0.5, 1.0, 0.1883], ["C", 0.6667, 0.3333, 0.1883], ["C", 0.8333, 0.6667, 0.1883], ["C", 0.8333, 0.1667, 0.1883], ["Si", 1.0, 0.5, 0.2319], ["Si", 0.1667, 0.8333, 0.2319], ["Si", 0.0, 0.0, 0.2319], ["Si", 0.1667, 0.3333, 0.2319], ["Si", 0.3333, 0.6667, 0.2319], ["Si", 0.3333, 0.1667, 0.2319], ["Si", 0.5, 0.5, 0.2319], ["Si", 0.6667, 0.8333, 0.2319], ["Si", 0.5, 1.0, 0.2319], ["Si", 0.6667, 0.3333, 0.2319], ["Si", 0.8333, 0.6667, 0.2319], ["Si", 0.8333, 0.1667, 0.2319], ["C", 0.1667, 0.6667, 0.2465], ["C", 0.3333, 0.0, 0.2465], ["C", 0.1667, 0.1667, 0.2465], ["C", 0.3333, 0.5, 0.2465], ["C", 0.5, 0.8333, 0.2465], ["C", 0.5, 0.3333, 0.2465], ["C", 0.6667, 0.6667, 0.2465], ["C", 0.8333, 0.0, 0.2465], ["C", 0.6667, 0.1667, 0.2465], ["C", 0.8333, 0.5, 0.2465], ["C", 0.0, 0.8333, 0.2465], ["C", 0.0, 0.3333, 0.2465], ["H", 0.1667, 0.6667, 0.2711], ["H", 0.3333, 0.0, 0.2711], ["H", 0.1667, 0.1667, 0.2711], ["H", 0.3333, 0.5, 0.2711], ["H", 0.5, 0.8333, 0.2711], ["H", 0.5, 0.3333, 0.2711], ["H", 0.6667, 0.6667, 0.2711], ["H", 0.8333, 0.0, 0.2711], ["H", 0.6667, 0.1667, 0.2711], ["H", 0.8333, 0.5, 0.2711], ["H", 0.0, 0.8333, 0.2711], ["H", 0.0, 0.3333, 0.2711], ["O", 0.7988, 0.2077, 0.8317], ["Hf", 0.1461, 0.0301, 0.6989], ["Hf", 0.7958, 0.911, 0.819], ["Hf", 0.9937, 0.7508, 0.798], ["Hf", 0.5275, 0.6955, 0.705], ["O", 0.4686, 0.9913, 0.6709], ["O", 0.0871, 0.7357, 0.841], ["O", 0.1145, 0.9674, 0.9003], ["O", 0.3489, 0.7729, 0.8017], ["O", 0.996, 0.8424, 0.7224], ["O", 0.1955, 0.3663, 0.6687], ["Al", 0.0187, 0.201, 0.7335], ["O", 0.4959, 0.9868, 0.9613], ["N", 0.2847, 0.6204, 0.8559], ["Hf", 0.9824, 0.7953, 0.8768], ["Al", 0.3509, 0.825, 0.9464], ["Al", 0.3023, 0.9855, 0.7634], ["N", 0.4984, 0.0765, 0.7773], ["O", 0.072, 0.293, 0.7686], ["Hf", 0.5842, 0.0648, 0.8206], ["O", 0.8204, 0.7927, 0.9083], ["O", 0.6735, 0.802, 0.9599], ["O", 0.5118, 0.507, 0.6698], ["O", 0.9696, 0.109, 0.812], ["N", 0.5556, 0.2604, 0.8312], ["Al", 0.3313, 0.3461, 0.6939], ["N", 0.8108, 0.4998, 0.7191], ["O", 0.3403, 0.6613, 0.9624], ["N", 0.6629, 0.0213, 0.9006], ["O", 0.1716, 0.7996, 0.7698], ["N", 0.8422, 0.3161, 0.9059], ["Hf", 0.277, 0.4024, 0.8697], ["N", 0.9911, 0.0081, 0.6702], ["Al", 0.671, 0.4924, 0.6882], ["O", 0.4458, 0.0043, 0.859], ["N", 0.1957, 0.2091, 0.7251], ["O", 0.4771, 0.4918, 0.9631], ["O", 0.5654, 0.7413, 0.892], ["Hf", 0.6582, 0.1787, 0.9278], ["O", 0.2847, 0.1958, 0.8609], ["Al", 0.7234, 0.6821, 0.9409], ["O", 0.0135, 0.0041, 0.9624], ["Hf", 0.6812, 0.5178, 0.7531], ["Al", 0.6178, 0.6091, 0.8823], ["Al", 0.4908, 0.344, 0.9351], ["N", 0.6776, 0.6872, 0.7321], ["N", 0.4793, 0.5104, 0.8514], ["O", 0.8228, 0.1864, 0.9621], ["Hf", 0.0137, 0.3237, 0.8111], ["N", 0.8225, 0.1609, 0.669], ["N", 0.8568, 0.6627, 0.9614], ["Hf", 0.9916, 0.663, 0.7013], ["Hf", 0.9996, 0.3362, 0.9361], ["O", 0.3299, 0.6773, 0.6712], ["O", 0.8365, 0.9724, 0.8649], ["Al", 0.0084, 0.6618, 0.9444], ["N", 0.6613, 0.3286, 0.669], ["N", 0.809, 0.5661, 0.7916], ["O", 0.6481, 0.6998, 0.8089], ["O", 0.0628, 0.3257, 0.8565], ["Al", 0.4592, 0.2197, 0.7938], ["Hf", 0.6418, 0.4904, 0.8241], ["Al", 0.3316, 0.8344, 0.6969], ["Hf", 0.1549, 0.1272, 0.9315], ["N", 0.1626, 0.3291, 0.9619], ["N", 0.5012, 0.4019, 0.7816], ["O", 0.05, 0.6671, 0.9042], ["O", 0.1712, 0.8366, 0.6715], ["O", 0.2296, 0.3406, 0.8149], ["N", 0.0102, 0.5097, 0.6713], ["Hf", 0.8403, 0.322, 0.6957], ["Hf", 0.2948, 0.3649, 0.766], ["O", 0.0234, 0.3532, 0.716], ["N", 0.329, 0.1812, 0.6714], ["N", 0.4564, 0.8238, 0.7304], ["N", 0.6605, 0.8344, 0.672], ["O", 0.319, 0.9908, 0.721], ["O", 0.8261, 0.6479, 0.6688], ["Al", 0.4978, 0.8753, 0.8786], ["O", 0.3484, 0.8065, 0.9068], ["O", 0.6198, 0.524, 0.9169], ["O", 0.3475, 0.573, 0.7751], ["O", 0.3337, 0.4978, 0.7156], ["Al", 0.2931, 0.7056, 0.761], ["N", 0.8405, 0.0241, 0.7288], ["Hf", 0.8643, 0.1815, 0.8758], ["O", 0.513, 0.3663, 0.7158], ["Al", 0.1716, 0.5016, 0.6942], ["O", 0.6942, 0.9884, 0.7897], ["O", 0.3366, 0.3629, 0.913], ["O", 0.9943, 0.8967, 0.8336], ["Al", 0.7364, 0.896, 0.8998], ["O", 0.6391, 0.3234, 0.9608], ["Al", 0.8503, 0.8575, 0.741], ["Hf", 0.4966, 0.177, 0.697], ["O", 0.5745, 0.8717, 0.8397], ["O", 0.0718, 0.529, 0.8025], ["Al", 0.2019, 0.6433, 0.8914], ["O", 0.1811, 0.8077, 0.9615], ["N", 0.3366, 0.1816, 0.9576], ["O", 0.01, 0.1833, 0.909], ["O", 0.1979, 0.4992, 0.9128], ["Al", 0.8244, 0.0029, 0.6849], ["Hf", 0.1531, 0.1157, 0.8234], ["Al", 0.3176, 0.4818, 0.9428], ["O", 0.515, 0.2268, 0.9048], ["Al", 0.1946, 0.6692, 0.8262], ["O", 0.0094, 0.5097, 0.9628], ["Al", 0.4443, 0.1733, 0.8666], ["Hf", 0.4502, 0.6584, 0.8201], ["N", 0.2593, 0.1065, 0.7866], ["Hf", 0.6282, 0.0089, 0.7485], ["O", 0.1816, 0.662, 0.7197], ["O", 0.9035, 0.8657, 0.7798], ["O", 0.6625, 0.1795, 0.7228], ["O", 0.7713, 0.6302, 0.8597]]}, "definitions": "The barrier for holes is the channel's valence edge less the insulator's, and that for electrons is the insulator's conduction edge less the channel's. By our own rule, the glass's valence edge passes over one filled level for every 20 anions, which in oxides usually puts it 0.2 to 0.7 eV under the highest, and with nitrogen can put it further. Its conduction edge passes over up to as many empty levels that are spread over fewer than ten atoms.", "run_times": ["r²SCAN and HSE06 on the channel's crystal (8 atoms): 8 s on 16 vCPUs (Intel Xeon).", "melt, quench and vibrations of the glass with PET-MAD, 6 runs (111 atoms): 2,237 to 5,123 s each on 4 vCPUs (AMD EPYC).", "r²SCAN relaxation of the glass in the DFT code, 6 runs (111 atoms): 168 to 415 s each on 16 vCPUs (AMD EPYC, Intel Xeon).", "levels of the glass in the DFT code, once with HSE06 and twice with dielectric-dependent PBE0, 6 runs (111 atoms): 306 to 1,129 s each on 16 vCPUs (AMD EPYC, Intel Xeon).", "melt and quench of the insulator on the channel with PET-MAD, 10 runs (284 atoms): 829 to 1,702 s each on 16 vCPUs (AMD EPYC, Intel Xeon).", "r²SCAN relaxation of the stack in the DFT code, 10 runs (380 atoms): 217 to 517 s each on 16 vCPUs (Intel Xeon)."]}